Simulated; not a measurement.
{"material": "amorphous Sn₄₉Zn₂₆In₂₅ oxide", "nominal_atomic_percent": {"In": 9.56, "O": 61.76, "Sn": 18.74, "Zn": 9.94}, "how_its_cells_were_made": "The learned potential PET-MAD-S 1.6 cooled 6 melts of about 101 atoms (starting temperature 3400 to 3900 K) at 75 to 230 K/ps, with its pressure corrected to DFT's, to 45% of their starting temperature, and then to 300 K in a few ps. VASP, in r²SCAN+rVV10 without spin, then relaxed each glass's atoms and volume at 0 K. Springs kept the hot anions from pairing. So fast a quench leaves more disorder than a real glass has, and the composition may really crystallise or unmix.", "cell": "Number 5 of 6. One cell's values scatter about the glass's.", "atoms_in_the_cell": {"In": 8, "O": 60, "Sn": 19, "Zn": 10}, "structure": {"method": "A learned potential's quench, last relaxed in r²SCAN+rVV10 by our DFT code.", "cubic_cell_side_angstrom": 10.739, "positions_angstrom": {"In": [[2.94, 10.04, 3.55], [1.33, 7.1, 4.09], [3.61, 2.9, 8.83], [0.61, 8.59, 6.7], [6.88, 8.38, 7.89], [10.2, 6.63, 9.91], [5.74, 7.98, 2.98], [4.71, 9.89, 0.31]], "O": [[10.55, 7.2, 2.5], [3.91, 0.47, 1.99], [7.78, 8.19, 6.02], [4.37, 5.99, 6.66], [6.72, 0.69, 7.09], [6.44, 9.84, 1.51], [6.24, 4.44, 5.44], [6.65, 4.3, 0.36], [8.21, 9.68, 9.05], [5.07, 5.43, 9.18], [9.3, 10.11, 1.12], [4.44, 6.89, 4.21], [5.81, 0.19, 9.55], [9.39, 1.62, 7.98], [4.0, 2.52, 0.09], [4.18, 3.71, 3.23], [2.31, 8.74, 5.12], [6.63, 6.29, 2.04], [9.39, 4.89, 1.79], [2.9, 10.5, 10.32], [8.66, 7.3, 0.49], [8.24, 1.74, 10.5], [6.37, 7.98, 9.98], [3.38, 1.15, 7.65], [2.16, 4.48, 8.28], [5.05, 9.7, 3.93], [0.47, 8.36, 10.55], [9.97, 4.72, 6.83], [2.86, 3.75, 5.38], [4.87, 3.22, 7.22], [8.62, 5.63, 4.4], [10.22, 7.7, 5.18], [1.12, 5.6, 0.18], [5.45, 1.62, 4.8], [2.14, 8.51, 2.22], [9.67, 4.36, 9.88], [1.66, 6.39, 6.11], [2.65, 1.11, 4.48], [2.99, 7.37, 9.78], [7.29, 3.4, 7.87], [6.39, 2.17, 2.03], [8.51, 2.6, 5.33], [0.01, 1.64, 4.16], [2.2, 5.81, 2.71], [0.89, 0.32, 1.67], [4.54, 7.86, 1.16], [7.48, 6.27, 7.69], [4.19, 5.28, 0.87], [9.85, 10.24, 6.13], [7.85, 8.26, 3.24], [1.38, 9.89, 7.97], [1.57, 2.17, 9.76], [7.98, 0.24, 3.78], [9.16, 2.56, 2.27], [1.66, 2.95, 1.87], [0.51, 4.28, 4.3], [10.41, 9.75, 3.48], [0.9, 2.41, 6.71], [4.94, 8.83, 7.31], [10.09, 7.28, 7.92]], "Sn": [[8.46, 3.47, 0.63], [2.75, 6.76, 1.0], [10.0, 1.46, 6.05], [8.62, 6.55, 2.55], [1.77, 2.75, 3.84], [9.73, 0.74, 2.62], [6.01, 0.58, 3.13], [7.65, 0.9, 8.84], [5.8, 6.27, 0.15], [1.19, 4.48, 6.42], [4.4, 4.99, 4.75], [8.99, 6.45, 6.29], [8.83, 9.27, 4.68], [0.25, 9.01, 1.64], [5.05, 3.51, 1.47], [7.84, 9.12, 0.21], [2.38, 1.34, 0.75], [5.98, 4.96, 7.49], [6.68, 2.47, 6.1]], "Zn": [[3.76, 1.84, 5.89], [1.98, 9.01, 9.52], [9.17, 3.59, 8.17], [4.03, 7.94, 5.88], [1.44, 1.02, 8.14], [4.83, 10.66, 7.85], [9.29, 3.81, 3.97], [3.31, 6.14, 8.37], [0.64, 4.85, 1.99], [0.94, 3.98, 9.87]]}}, "density": {"method": "The volume that VASP's r²SCAN+rVV10 gave after the learned potential's quench.", "known_error": "It was 4% from the measured density (root mean square) in 45 oxide glasses and dense films.", "g_per_cm3": 6.42}, "thermal_conductivity": {"method": "Calculated by the harmonic theory of Allen and Feldman, in r²SCAN+rVV10 without spin, by our plane-wave PAW DFT code. That relaxed the cell's atoms again at its volume, to 0.003 eV/Å, and found its force constants by perturbation theory, at 500 eV and Γ. They were interpolated to 4×4×4 wavevectors, with the long-ranged forces of the Born charges. A mode's diffusivity sums its couplings to the others by the heat flux, and we gave that sum's delta function a Gaussian's standard deviation of 1.1 meV, which is four spacings of the lower half of the modes. The modes have Bose–Einstein statistics, and the structure is frozen at every temperature. Anharmonicity, the long free paths of sound waves, any electrons' heat and a film's interfaces are left out.", "known_error": "It usually reads low, and it failed its check on films. For about 55 bulk oxide glasses at room temperature, it gave a median 0.8 of the measured value, and 0.65 to 1.1 for eight in ten. About a quarter of those were measured as diffusivities, which we multiplied by our own heat capacities. For 19 oxide and nitride films the median was 0.8 too, but that range was 0.5 to 1.6, and it predicted the changes between one laboratory's films no better than assuming none. In–Zn and In–Ga–Zn oxides read 0.45 to 0.75, and no oxide of Hf or Zr could be checked. Other temperatures are nearly unchecked, and the cold values can be much lower still, as Si₃N₄'s was at 100 K.", "at_300_k_w_per_m_k": 0.783, "along_x_y_and_z_at_300_k_w_per_m_k": [0.733, 0.795, 0.821], "by_temperature_w_per_m_k": {"100 K": 0.442, "150 K": 0.577, "200 K": 0.671, "250 K": 0.737, "300 K": 0.783, "400 K": 0.839, "500 K": 0.87, "600 K": 0.889}}, "dielectric_response": {"method": "Perturbation theory in r²SCAN+rVV10 by our DFT code, on a shifted 2×2×2 mesh, with the ions' part from the harmonic modes at Γ. One soft mode can dominate that part in a cell.", "known_error": "These weren't themselves checked against measurements. In 356 oxide cells both constants were a median 2% above those of a method in VASP, whose static constant erred by about 25% against measured oxides. That one was 1.6 to 1.8 times too high for five of nine films with much La or Zr, and only 0.4 to 0.6 of the four highest measured constants, those of Nb₂O₅, SrTa₂O₆, LaLuO₃ and a bismuth borate.", "electronic_dielectric_constant": 4.31, "static_dielectric_constant": 14.6, "mean_born_charges_e": {"In": 3.28, "O": -2.08, "Sn": 4.05, "Zn": 2.19}}, "notes_on_the_results": {"remarks": ["1 of the 6 melts showed Bragg peaks at first, and ended amorphous only when cooled again, faster."]}, "run_times": ["r²SCAN+rVV10 relaxation, perturbation theory with a field and Allen–Feldman sums in our DFT code (97 atoms): 598 s on 16 vCPUs (AMD EPYC)."]}